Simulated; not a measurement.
{"formula": "RbBe2PuF8", "space_group": "R32", "property": "relaxed structure and formation energy", "method": {"name": "r²SCAN", "program": "dft", "known_error": "On compounds of Pa to Cm in our tests, with or without rVV10, it missed over 50 measured formation enthalpies by 0.07 to 0.08 eV per atom and 147 volumes by 2.2% on average."}, "notes": ["The values with spin–orbit coupling rest on a further run, with no atom moved and the spins started along c. All the others leave it out. With Pa to Cm we haven't tested the coupling's effect on the formation energy against measurement, and it can differ much between functionals and between programs.", "The hull is built from a list of measured and predicted phases of these elements, in the same method. Most of those were relaxed by a learned potential and then loosely by DFT, which in a few left the potential's cell as it was.", "In our tests the cohesive energies of Th to Cm missed by up to 1 eV per atom.", "The density takes Pu's mass number as 244.", "A label such as F1 counts that element's sites, in the structure's order.", "The formation energy is relative to bcc Rb, hcp Be, distorted δ-Pu (not its usual form, antiferromagnetic in r²SCAN, unlike the real metal) and F₂ molecules.", "Our list of phases has no other structure of this formula, so none was compared.", "A partly filled 5f shell has several states in r²SCAN, and a calculation can end in one that is up to 0.1 eV per atom above the lowest, with another gap and another ranking of the magnetic orders.", "The moments on plutonium are the spins alone, without the orbital moment, which opposes the spin and is usually as large or larger. The real moments on plutonium, and their order, may be quite different, or they may vanish. With five 5f electrons plutonium's real moment is about 1 μB at most, and with six it is zero, so a larger spin here doesn't mean a larger real moment.", "Plutonium has no stable isotope, so this crystal is radioactive.", "With spin–orbit coupling a gap in r²SCAN is usually too narrow, so it needn't be nearer the real one than the gap without.", "r²SCAN can choose the wrong magnetic order, or give one to a crystal that really has none."], "caution": "Some of these results are doubtful; see the notes after them.", "structure": {"cell": {"a": 4.995, "c": 25.093}, "sites": [["Rb", "3a", 0, 0, 0], ["Be", "6c", 0, 0, 0.2499], ["Pu", "3b", 0, 0, 0.5], ["F", "6c", 0, 0, 0.3085], ["F", "18f", 0.0009, 0.2903, 0.2249]], "relaxed_in": "r²SCAN", "before_relaxation": {"source": "a calculated one from the Alexandria database", "space_group": "R32", "cell": {"a": 5.147, "c": 25.05}, "sites": [["Rb", "3a", 0, 0, 0], ["Be", "6c", 0, 0, 0.2496], ["Pu", "3b", 0, 0, 0.5], ["F", "6c", 0, 0, 0.3088], ["F", "18f", 0.017, 0.293, 0.2246]]}}, "values": {"formation_energy_eV_per_atom": -3.609, "energy_above_hull_meV_per_atom": 78, "cohesive_energy_eV_per_atom": 5.16, "band_gap_eV": 0.97, "gap_is_direct": true, "least_direct_gap_eV": 0.97, "density_g_per_cm3": 4.59, "volume_Å3_per_atom": 15.06, "magnetic_order": "ferromagnetic", "kind_of_order_is_decided_in_this_method": false, "net_moment_μB_per_formula_unit": 5.0, "formation_energy_with_spin_orbit_eV_per_atom": -3.592, "band_gap_with_spin_orbit_eV": 0.5, "dimensions_of_bonding": 3, "is_polar": false, "nearest_neighbours_Å": {"Be–F": 1.47, "Pu–F": 2.3, "Rb–F": 2.95}, "neighbours": {"Rb": "12 F (6 at 2.95 and 6 at 3.25 Å) [distorted RbF₁₂ anticuboctahedron]", "Be": "4 F (1 at 1.47 and 3 at 1.58 Å) [BeF₄ tetrahedron, angles 105 to 113°]", "Pu": "6 F at 2.30 Å [PuF₆ trigonal prism]", "F1": "1 Be at 1.47 Å and 3 Rb at 2.95 Å", "F2": "1 Be at 1.58 Å, 1 Pu at 2.30 Å and 1 Rb at 3.25 Å"}, "shortest_distances_of_other_pairs_Å": {"Be–Pu": 3.56, "Rb–Be": 3.56}, "lowest_mixture_of_other_formulas": [{"formula": "RbBe2F5", "space_group": "P1", "share_of_atoms": 0.667, "formation_energy_eV_per_atom": -3.434, "structure_is_from": "the Materials Project"}, {"formula": "PuF3", "space_group": "P6_3cm", "share_of_atoms": 0.333, "formation_energy_eV_per_atom": -4.194, "structure_is_by_analogy": true}], "energy_above_that_mixture_meV_per_atom": 78}, "notes_on_the_results": {"notes": ["DFT reaches this structure both by itself and after a learned potential has taken the relaxation's first steps. No distortion of lower symmetry was looked for, except any that an order of spins or orbitals brings, so the crystal may be unstable against one.", "The lowest orders that were compared lie within 1 meV per magnetic atom of each other, so in this method the crystal would order only below about 10 K, if at all, unless other pairs of spins couple more strongly.", "Through its 4 F, Be shares corners with 3 Pu. Through its 6 F, Pu shares corners with 6 Be. That count leaves out Rb.", "The magnetic order is undecided, since the lowest states are too close to rank with confidence.", "The band gap is direct, at the zone-boundary point k = (0, 0.5, 1). Both edges of the gap belong to the majority spin. The valence bands are as high at a point near k = (0.33, 0.33, 0), to within 0.01 eV. r²SCAN puts the filled 5f levels of plutonium too high and the empty ones too low, so the real gap may be much wider than r²SCAN's, as it was by 1.5 to 2 eV in our tests of three dioxides. Here k is in the reciprocal axes of the conventional cell.", "A run with spin–orbit coupling can settle in several states, so it was started both afresh and from the saved density of a run without the coupling. The start from the density gives the values with the coupling, since it ended 159 meV per Pu atom below the fresh start, which had a gap of 0.54 eV. These starts can't rule out a still lower state. Each run that read the density was on the DFT code, and its time includes a repeat of the run that saved it."]}, "run_times": {"relaxation_and_ground_state": ["The learned potential PET-OMat, first guess at the structure, which DFT may not use (12 atoms): 9 s on 4 vCPUs (AMD EPYC).", "r²SCAN single point, 7 runs (spin-polarised): from 17 s (12 atoms, 49 k-points) to 1.9 min (12 atoms, 256 k-points) on 4 vCPUs, summing to 5.6 min.", "r²SCAN single point, 3 runs (24 atoms, spin-polarised): from 24 s (64 k-points, light settings) to 72 s (128 k-points) on 16 vCPUs (Intel Xeon), summing to 2.1 min.", "r²SCAN relaxation (12 atoms, 108 k-points, spin-polarised, 11 steps): 89 s on 16 vCPUs (Intel Xeon).", "r²SCAN relaxation (12 atoms, 49 k-points, spin-polarised, 5 steps): 91 s on 4 vCPUs (Intel Xeon).", "r²SCAN single point with band energies, 2 runs (12 atoms, 256 k-points, spin-polarised): 26 s (bands at 89 k-points) and 37 s (bands at 20 k-points) on 16 vCPUs.", "r²SCAN single point with band energies (12 atoms, 64 k-points, bands at 16 k-points, spin-polarised): 65 s on 4 vCPUs (Intel Xeon).", "r²SCAN+SOC single point with band energies, 2 runs (12 atoms, 64 k-points): 54 s (bands at 16 k-points) and 3.2 min (with a search for the band edges over many further k-points) on 16 vCPUs (Intel Xeon).", "r²SCAN+SOC single point with band energies, 2 runs (12 atoms, 64 k-points): 3.0 min (bands at 16 k-points) and 8.1 min (with a search for the band edges over many further k-points) on 4 vCPUs (Intel Xeon).", "Together these used 3.6 vCPU-hours."]}}